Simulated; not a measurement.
{"formula": "Fe3Sn2", "space_group": "R-3m", "property": "relaxed structure and ground state", "method": {"name": "r²SCANh", "program": "dft", "in_general": "The crystal is relaxed with density functional theory in a plane-wave PAW code, using r²SCANh, a hybrid of r²SCAN with a tenth of exact exchange, with spin. DFT starts from a learned potential's guess (PET-MAD or PET-OMat) where that lies near the starting structure, and from the starting structure too where the guess goes far. A few collinear magnetic orders are tried wherever a moment survives, and the relaxation keeps the starting symmetry unless such an order lowers it. All this is at 0 K, for perfectly ordered crystals, without zero-point energy, spin–orbit coupling, a Hubbard U or long-range dispersion forces. Here r²SCAN relaxes each crystal first and searches its magnetic orders. r²SCANh then relaxes it again on a coarser k-mesh, and its energy is corrected to the usual mesh by the change that r²SCAN shows between the two. That leaves an error of about 2 meV per atom in an insulator, and up to 20 in a metal. Where both functionals give a crystal no moments and a gap of over 0.15 eV, and r²SCAN shows that the coarser mesh displaces its structure, that is corrected in the same way.", "caveats": ["In a magnetic alloy or element, r²SCANh has several states of the d orbitals, and one of lower symmetry may lie below this one. In our tests in HSE06 one did in four of eight such metals, by 0.04 to 0.21 eV per atom. Opposed spins can themselves lower the symmetry and reach such a state, so the difference between the two orders may be off by as much."]}, "notes": ["In a magnetic alloy or element, r²SCANh has several states of the d orbitals, and one of lower symmetry may lie below this one. In our tests in HSE06 one did in four of eight such metals, by 0.04 to 0.21 eV per atom. Opposed spins can themselves lower the symmetry and reach such a state, so the difference between the two orders may be off by as much.", "r²SCANh began from r²SCAN's result, and ran on a coarser k-mesh. Its energy is corrected to the usual mesh by the change that r²SCAN shows between the two, which in a metal leaves it uncertain by 5 to 20 meV per atom."], "structure": {"cell": {"a": 5.35, "c": 20.477}, "sites": [["Fe", "18h", 0.1603, 0.8397, 0.4454], ["Sn", "6c", 0, 0, 0.105], ["Sn", "6c", 0, 0, 0.3308]], "relaxed_in": "r²SCANh", "starting_structure": "a calculated one from the Materials Project", "before_relaxation": {"space_group": "R-3m", "cell": {"a": 5.327, "c": 20.003}, "sites": [["Fe", "18h", 0.1595, 0.8405, 0.4469], ["Sn", "6c", 0, 0, 0.1046], ["Sn", "6c", 0, 0, 0.3303]]}}, "values": {"volume_Å3_per_atom": 16.92, "density_g_per_cm3": 7.95, "formation_energy_eV_per_atom": 0.071, "band_gap_eV": 0.0, "magnetic_order": "ferromagnetic", "net_spin_moment_μB_per_formula_unit": 8.18, "largest_atomic_spin_moment_μB": 2.95}, "notes_on_the_results": {"notes": ["Relaxed Fe₃Sn₂: space group R-3m, 10 atoms in the primitive cell, 16.92 Å³ per atom, 7.95 g/cm³", "Neighbours: Fe has 6 Fe (2 at 2.57, 2 at 2.68 and 2 at 2.78 Å) and 5 Sn at 2.68 to 2.87 Å. Sn1 has 9 Fe (6 at 2.68 and 3 at 2.87 Å). Sn2 has 6 Fe (3 at 2.76 and 3 at 2.78 Å) and 3 Sn at 3.09 Å.", "Formation energy: 0.071 eV per atom, from ferromagnetic bcc Fe (space group Im-3m) and grey Sn (space group Fd-3m).", "Magnetism: undecided, since r²SCANh can't rank its best parallel and opposed orders. The results here are for the one that is ferromagnetic, with a net moment of 8.18 μB per formula unit (μ₀M = 1.127 T). The moments within atomic spheres, whose radii are about 0.4 of each atom's shortest bond and so grow with it, are Fe 2.95, Sn1 −0.11, Sn2 −0.07 μB. r²SCAN searched the magnetic orders from 11 collinear starts, and its best with opposed spins was then relaxed in r²SCANh too. In r²SCANh that lies 11.3 meV per Fe above parallel spins, give or take 33 on these k-meshes, which is too little to rank them. In r²SCAN itself, the best order with opposed spins lies 9.8 meV per Fe above parallel spins.", "r²SCAN had relaxed the crystal to 16.42 Å³ per atom.", "Band gap (r²SCANh): none, so it is a metal."]}, "run_times": {"this_calculation": ["r²SCAN single point, 18 runs: from 7 s (10 atoms, 256 k-points, spin-polarised, light settings) to 76 s (10 atoms, 784 k-points, spin-polarised) on 4 vCPUs, summing to 8.5 min.", "r²SCAN single point, 2 runs (spin-polarised): 16 s (10 atoms, 675 k-points) and 30 s (20 atoms, 338 k-points) on 16 vCPUs.", "r²SCAN relaxation, 5 runs (spin-polarised): from 25 s (20 atoms, 121 k-points, 6 steps) to 3.2 min (10 atoms, 245 k-points, 6 steps) on 4 vCPUs, summing to 6.0 min.", "r²SCAN relaxation (20 atoms, 120 k-points, spin-polarised, 8 steps): 58 s on 16 vCPUs (Intel Xeon).", "r²SCANh single point, 2 runs (10 atoms, 98 k-points, spin-polarised): 2.1 to 3.1 min each on 16 vCPUs (AMD EPYC).", "r²SCANh single point, 2 runs (20 atoms, 49 k-points, spin-polarised): 5.4 to 11 min each on 32 vCPUs.", "r²SCANh relaxation (10 atoms, 98 k-points, spin-polarised, 6 steps): 12 min on 16 vCPUs (Intel Xeon).", "r²SCANh relaxation (20 atoms, 49 k-points, spin-polarised, 8 steps): 30 min on 32 vCPUs (Intel Xeon).", "Together these used 31 vCPU-hours."]}}